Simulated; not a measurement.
{"formula": "Ca4SiN4", "space_group": "P2_1/c", "property": "large polarons", "method": {"name": "r²SCAN, by Fröhlich's model and Feynman's solution of it, from the band masses, the Born charges and the vibrations at Γ", "program": "dft", "known_error": "In our tests on six simple semiconductors and halides, the electrons' coupling lay within 20% of the value that follows from measurements in five (listed by Devreese, arXiv:cond-mat/0004497) and was half of it in CuCl (whose measured phonon we took from memory), and holes, edges of d or f bands and compounds of Pb, Bi or Po weren't tested."}, "notes": ["Masses are in electron masses, at the polar phonons' energy from each band edge, and α is the Fröhlich coupling. The model leaves out short-range forces, which can trap a carrier whatever its α.", "The remaining notes are on the crystal's structure and ground state.", "The gap in r²SCAN is typically 20 to 30% too narrow, by our tests."], "caution": "The crystal's structure or ground state is in some doubt; see the notes after the results.", "structure": {"cell": {"a": 9.138, "b": 5.958, "c": 10.952, "beta": 116.29}, "sites": [["Ca", "4e", 0.0459, 0.0805, 0.3787], ["Ca", "4e", 0.149, 0.0776, 0.154], ["Ca", "4e", 0.3548, 0.6514, 0.2317], ["Ca", "4e", 0.4194, 0.244, 0.4563], ["Si", "4e", 0.233, 0.6464, 0.4516], ["N", "4e", 0.0941, 0.7458, 0.5114], ["N", "4e", 0.1626, 0.0684, 0.8256], ["N", "4e", 0.3001, 0.621, 0.8885], ["N", "4e", 0.3984, 0.5306, 0.6047]], "relaxed_in": "r²SCAN", "starting_structure": "a measured one from the Crystallography Open Database"}, "values": {"electron_frohlich_coupling": 1.39, "electron_polaron_binding_meV": 88, "electron_polaron_mass_m_e": 0.74, "hole_frohlich_coupling": 3.87, "hole_polaron_binding_meV": 258, "hole_polaron_mass_m_e": null, "mean_longitudinal_polar_phonon_meV": 62}, "ground_state": {"method": "r²SCAN", "program": "dft", "energy_above_hull_meV_per_atom": 0, "magnetic_order": "none"}, "notes_on_the_results": {"notes": ["ε∞ is 5.24 and ε₀ is 15.0, and 1/ε∞ − 1/ε₀, as a mean over directions, is 0.124. The longitudinal polar modes that screen most lie between 37 and 99 meV.", "Electrons, at Γ: the conductivity mass is 0.57, and α uses ⟨√m⟩² = 0.55. Summed over the polar modes, α is 1.39, and with a mean phonon of 63 meV the length √(ħ/2mω) is 10.5 Å. The polaron is bound by 88.5 meV, and its mass is 0.74.", "Holes, at Γ: the conductivity mass is 5.3, and α uses ⟨√m⟩² = 4.3. Summed over the polar modes, α is 3.87, and with a mean phonon of 63 meV the length √(ħ/2mω) is 3.7 Å. The polaron is bound by 258 meV, and its mass is 15. With the band's anisotropy, the coupling adds to the polaron's mass, to first order, as α = 4.64 would in a round band. By direction and band, the masses run from about 2.2 to 11 or more, so one mass stands for them only roughly. So heavy a carrier, with so short a length, may really be a small polaron, which this model doesn't describe. Many carriers would lie further from the edge than the band was followed, so the conductivity mass and the polaron's mass are rough. The band is no ellipsoid, and by a rough estimate its warping could change the polaron's mass by over a fifth. So the polaron's mass counts as no value.", "Each band within 0.12 eV of an edge is calculated out to 0.4 Å⁻¹ from it, and interpolated smoothly between the calculated directions. The conductivity mass is from the carriers' mean squared speed in those bands, by Boltzmann's weights. Their kT is set to two fifths of the phonons' energy, so that a parabolic band's current would be carried at that energy.", "For the coupling and the range of masses, a band is taken as a parabola in each direction, which understates α and the polaron's mass where it flattens further out. Where it doesn't reach the phonons' energy, the parabola is fitted where it comes nearest to that, and is rough. In the coupling, a split-off band counts by its Boltzmann factor at 300 K, or is left out if it's over 0.04 eV away and flat in some direction. A polaron's mass is the conductivity mass times the factor that Feynman's whole solution gives for the ellipsoid that best fits its band.", "The remaining notes are on the crystal's structure and ground state.", "Learned potentials relaxed some other structures of this formula and put them higher, and DFT didn't calculate them, so one may still be lower."]}, "run_times": {"this_property": ["r²SCAN DFPT Γ-point phonons, permittivity and Born charges with their ground state (36 atoms, 36 k-points, further k-points of its own for the field's response): 1.9 min on 16 vCPUs (AMD EPYC).", "r²SCAN single point with band energies (36 atoms, 24 k-points, bands at 105 k-points): 38 s on 16 vCPUs (AMD EPYC).", "r²SCAN single point with band energies (36 atoms, 24 k-points, bands at 169 k-points): 95 s on 16 vCPUs (Intel Xeon).", "Together these used 66 vCPU-minutes."]}}